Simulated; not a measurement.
{"formula": "Li2CeAcSe4", "space_group": "P2/m", "property": "magnetic ground state among collinear orders", "method": {"name": "r²SCAN+rVV10", "program": "dft", "known_error": "On compounds of Ce, Yb and the actinides in our tests, it told rightly whether a magnet has a net moment or is an antiferromagnet in 29 of 41, and gave moments to 30 of 43 that have no magnetic order."}, "notes": ["The moments are spins alone, and a site's is that within a sphere whose radius is about 0.4 of its atom's shortest bond.", "The values with spin–orbit coupling rest on a further run, with no atom moved and the spins started along c. All the others leave it out. A small change in Ce's spin doesn't show that the coupling matters little.", "r²SCAN leaves the 4f electron of trivalent Ce at the Fermi level, which can make an insulator a metal. A partly filled 4f shell has several states in r²SCAN, and a calculation can end in one that is up to 0.1 eV per atom above the lowest.", "The moment on Ce is the spin alone, without the orbital moment, which opposes the spin and is usually larger."], "caution": "Some of these results are doubtful; see the notes after them.", "values": {"magnetic_order": "ferromagnetic", "kind_of_order_is_decided_in_this_method": false, "net_moment_μB_per_formula_unit": 1.0, "magnetisation_T": 0.055, "site_moments_μB": {"Ce": 1.01}, "with_spin_orbit": {"sizes_of_spin_moments_μB": {"Ce": 1.0}, "net_spin_moment_μB_per_formula_unit": 0.99}, "without_it_on_the_same_k_points": {"sizes_of_spin_moments_μB": {"Ce": 1.01}, "net_spin_moment_μB_per_formula_unit": 1.0}, "list_of_orders": [{"order": "spins opposed in none of the Ce–Ce pairs at 4.33 Å, all at 6.95 Å and none at 7.50 Å", "energy_meV_per_magnetic_atom": -206}, {"order": "spins opposed in all of the Ce–Ce pairs at 4.33 Å, none at 6.95 Å and none at 7.50 Å", "energy_meV_per_magnetic_atom": -0.7}, {"order": "spins opposed in none of the Ce–Ce pairs at 4.33 Å, none at 6.95 Å and all at 7.50 Å", "energy_meV_per_magnetic_atom": -0.6}, {"order": "spins opposed in all of the Ce–Ce pairs at 4.33 Å, all at 6.95 Å and none at 7.50 Å", "energy_meV_per_magnetic_atom": -0.3}, {"order": "parallel spins", "energy_meV_per_magnetic_atom": 0}]}, "structure": {"cell": {"a": 6.951, "b": 4.327, "c": 7.503, "beta": 111.12}, "sites": [["Li", "1a", 0, 0, 0], ["Li", "1f", 0, 0.5, 0.5], ["Ce", "1e", 0.5, 0.5, 0], ["Ac", "1g", 0.5, 0, 0.5], ["Se", "2m", 0.2382, 0, 0.7549], ["Se", "2n", 0.234, 0.5, 0.2347]], "relaxed_in": "r²SCAN+rVV10", "starting_structure": "a calculated one from the Alexandria database"}, "ground_state": {"method": "r²SCAN+rVV10", "program": "dft", "energy_above_hull_meV_per_atom": 66}, "notes_on_the_results": {"notes": ["By their coarse meshes of k-points, the list's energies can be several meV off.", "The magnetic order is undecided, since the lowest states are too close to rank with confidence. One of them has opposed spins and no net moment, and the values are for another.", "No state is clearly lower than this one, of those found from nine collinear starts. The list's distances and energies, per Ce, are from rougher runs with fewer k-points, on the structure relaxed from parallel spins. With the full k-points, and relaxed only where that promised a gain, the best other state lies 0.1 meV per Ce lower. That is so slight that parallel spins are shown by convention. The list leaves out further states, from −0.3 up.", "The rougher runs and the final ones disagree by far more than their k-points explain, so they probably reached different fillings of the orbitals. So the differences from parallel spins in the list aren't couplings of the spins, and the order is in doubt.", "Beside the open 4f shell of trivalent Ce, the gap in r²SCAN+rVV10 usually opens at the 4f levels, and one of this size was typically a third of HSE06's in our tests."]}}